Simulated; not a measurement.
{"formula": "NaCaScCl6", "space_group": "P-31c", "property": "spin–orbit splittings at the band edges", "method": {"name": "r²SCAN with spin–orbit coupling", "program": "dft", "known_error": "In our tests on 11 semiconductors with no atom heavier than tellurium, r²SCAN's split-off energies were typically 5% under the measured ones (in Carrier and Wei, arXiv:cond-mat/0403409), while its gaps are usually too narrow, and its spin splittings have had only one test against measurement (Sakano et al., arXiv:1205.3005)."}, "notes": ["The bands, and so the gap, were made self-consistent with spin–orbit coupling, with no atom moved.", "The crystal has an inversion, which with time reversal keeps every level twofold, so no band's spins are split.", "Coordinates of k are in the reciprocal axes of the conventional cell.", "The remaining notes are on the crystal's structure and ground state.", "The gap of a halide in r²SCAN+rVV10 is typically 25 to 35% too narrow, by our tests."], "structure": {"cell": {"a": 6.701, "c": 11.831}, "sites": [["Na", "2b", 0, 0, 0], ["Ca", "2c", "1/3", "2/3", 0.25], ["Sc", "2d", "2/3", "1/3", 0.25], ["Cl", "12i", 0.0258, 0.3645, 0.6292]], "relaxed_in": "r²SCAN+rVV10", "starting_structure": "a calculated one from the Alexandria database"}, "values": {"r²SCAN_gap_without_the_coupling_eV": 4.35, "r²SCAN_gap_with_the_coupling_eV": 4.34, "valence_top_at": "Γ", "conduction_bottom_at": "near k = (0.48, 0.04, 0.33)", "valence_spin_splitting_meV": 0, "valence_spin_splitting_coefficient_α_eV_Å": 0, "conduction_spin_splitting_meV": 0, "conduction_spin_splitting_coefficient_α_eV_Å": 0}, "ground_state": {"method": "r²SCAN+rVV10", "program": "dft", "energy_above_hull_meV_per_atom": 1, "magnetic_order": "none"}, "notes_on_the_results": {"notes": ["Without the coupling, neither edge is a threefold level that lies clear of the other bands, so no split-off energy is given."]}, "run_times": {"this_property": ["r²SCAN single point, 2 runs (18 atoms): 6 s (32 k-points) and 16 s (144 k-points) on 4 vCPUs (AMD EPYC).", "r²SCAN single point with band energies, 2 runs (18 atoms, 32 k-points): 10 s (bands at 28 k-points) and 19 s (bands at 24 k-points) on 16 vCPUs (Intel Xeon).", "r²SCAN+SOC single point with band energies (18 atoms, 32 k-points, with a search for the band edges over many further k-points): 17 s on 16 vCPUs (Intel Xeon).", "Together these used 14 vCPU-minutes."]}}